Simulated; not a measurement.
{"formula": "LaZn2Si2", "space_group": "P4/mmm", "property": "electric field gradients and quadrupole couplings", "method": {"name": "r²SCAN", "program": "dft", "known_error": "In our tests on 74 crystals, 83 quadrupole couplings of various elements lay typically 10% from the measured ones, and within 25% four times in five, though small ones can be far off."}, "notes": ["The gradients are for atoms at rest. Vzz is the tensor's principal value of largest size. A coupling is the size of eQVzz/h, for the isotope's tabulated quadrupole moment Q (Stone, IAEA, INDC(NDS)-0833, 2021)."], "caution": "Some of these results are doubtful; see the notes after them.", "values": {"sites": {"La": {"Vzz_1e21_V_per_m2": 6.0, "asymmetry": 0.0, "Vzz_axis": "along c", "isotope": "139La", "quadrupole_coupling_size_MHz": 29.9, "highest_NQR_line_MHz": 6.41}, "Zn": {"Vzz_1e21_V_per_m2": 3.13, "asymmetry": 0.82, "isotope": "67Zn", "quadrupole_coupling_size_MHz": 9.23, "highest_NQR_line_MHz": 2.51}, "Si": {"Vzz_1e21_V_per_m2": 1.94, "asymmetry": 0.0}}}, "structure": {"cell": {"a": 4.141, "c": 5.462}, "sites": [["La", "1a", 0, 0, 0], ["Zn", "2e", 0, 0.5, 0.5], ["Si", "2h", 0.5, 0.5, 0.2135]], "relaxed_in": "r²SCAN", "starting_structure": "a guess, made by putting other elements into another crystal's structure, and relaxing or resizing it with learned potentials"}, "ground_state": {"method": "r²SCAN", "program": "dft", "energy_above_hull_meV_per_atom": 81, "magnetic_order": "none"}, "notes_on_the_results": {"notes": ["At Zn and Si, a coarser mesh of k-points may change the gradient by up to a quarter, or by 0.04 × 10²¹ V/m² where it is small.", "Where the asymmetry is near 1, Vzz's sign and axis say little.", "The remaining notes are on the crystal's structure and ground state.", "Another structure of this formula, one from Alexandria in space group I4/mmm, lies 48 meV per atom below the crystal."]}, "run_times": {"this_property": ["r²SCAN single point with electric field gradients, 2 runs (5 atoms): 14 s (1,936 k-points) and 23 s (4,000 k-points) on 4 vCPUs (Intel Xeon)."]}}